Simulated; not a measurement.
{"formula": "C14H8O3", "space_group": "C2/c", "property": "effective masses", "method": {"name": "r²SCAN+rVV10 without spin–orbit coupling or phonons, as the bare bands' conductivity masses, averaged over each edge's carriers at 300 K", "program": "The DFT code and BoltzTraP2 26.3.1"}, "notes": ["A carrier's mass is the harmonic mean over directions.", "The distance to the next band is the least at one k-point, among the states within 0.1 eV of the edge.", "Coordinates of k are in the reciprocal axes of the conventional cell.", "The remaining notes are on the crystal's structure and ground state.", "In a crystal of molecules, the gap in r²SCAN+rVV10 was typically 35 to 45% narrower than by G₀W₀ in our tests."], "caution": "Some of these results are doubtful; see the notes after them.", "structure": {"cell": {"a": 14.308, "b": 9.513, "c": 7.502, "beta": 116.03}, "sites": [["C", "4e", 0, 0.0135, 0.25], ["C", "4e", 0, 0.8668, 0.25], ["C", "8f", 0.0531, 0.3669, 0.8445], ["C", "8f", 0.08, 0.2143, 0.8913], ["C", "8f", 0.085, 0.0819, 0.401], ["C", "8f", 0.0843, 0.2345, 0.4038], ["C", "8f", 0.1632, 0.1456, 0.0395], ["C", "8f", 0.1648, -0.0023, 0.0422], ["H", "8f", 0.0482, 0.4211, 0.9686], ["H", "8f", 0.1132, 0.422, 0.8192], ["H", "8f", 0.2295, 0.0567, 0.6583], ["H", "8f", 0.2265, 0.2021, 0.1555], ["O", "4e", 0, 0.3, 0.25], ["O", "8f", 0.1477, 0.3112, 0.5247]], "relaxed_in": "r²SCAN+rVV10", "starting_structure": "a measured one from the Crystallography Open Database"}, "values": {"electron_mass_mₑ": 2.7, "electron_masses_by_direction_mₑ": {"along b": 2.0, "at 13° from a": 2.8, "at 13° from the normal to the ab plane": 3.8}, "electron_density_of_states_mass_mₑ": 2.5, "effective_density_of_conduction_states_at_300_K_per_cm3": 1e+20, "conduction_bottom_at": "Γ", "distance_to_the_next_conduction_band_eV": 0.37, "hole_mass_mₑ": 7.0, "hole_masses_by_direction_mₑ": {"at 23° from [101]": 5.6, "at 15° from [10−1]": 6.3, "along b": 11}, "hole_density_of_states_mass_mₑ": 8.8, "effective_density_of_valence_states_at_300_K_per_cm3": 6.6e+20, "valence_top_at": "zone-boundary point k = (0.5, 0.5, −0.5)", "distance_to_the_next_valence_band_eV": 0.0}, "ground_state": {"method": "r²SCAN+rVV10", "program": "dft", "energy_above_hull_meV_per_atom": 193, "magnetic_order": "none"}, "notes_on_the_results": {"notes": ["The remaining notes are on the crystal's structure and ground state.", "Its volume ends 7% smaller than in the measured structure from which it began. The calculation leaves out thermal and zero-point expansion."], "on_the_method": {"known_error": "We have no test on crystals of molecules or on bands as narrow as its holes', whose masses depend strongly on the functional, and whose real carriers often hop as small polarons."}}, "run_times": {"this_property": ["r²SCAN+rVV10 single point with band energies, 5 runs (50 atoms, 24 k-points): from 11 s (bands at 40 k-points) to 42 s (bands at 320 k-points) on 16 vCPUs (AMD EPYC), summing to 2.1 min.", "BoltzTraP2, band interpolation and Boltzmann transport (50 atoms, 4 bands, 385 irreducible k-points): 4 s on 4 vCPUs (Intel Xeon).", "Together these used 33 vCPU-minutes."]}}